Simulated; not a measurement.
{"material": "amorphous Ta₆₉Al₃₁ oxide", "family": "amorphous high-κ oxides", "design": {"base": "Ta", "second": "Al", "second_percent": 31, "third": null, "third_percent": 0, "fourth": null, "fourth_percent": 0, "nitrogen": 0}, "nominal_atomic_percent": {"Al": 9.72, "O": 68.65, "Ta": 21.63}, "method": "One cell of this glass, which learned potentials quenched from the melt and DFT then relaxed. One cell's values scatter about the glass's. Springs kept the hot anions from pairing. So fast a quench leaves more disorder than a real glass has, and the composition may really crystallise or unmix. VASP then calculated the cells in r²SCAN+rVV10 at one k-point, without spin. A cell counts as relaxed if no force is over 0.15 eV/Å. A learned potential proposes how the ions follow a strain or a field, and directions in which it slides are pinned. That can leave one cell's modulus a fifth too high. The moduli are Voigt's averages, an upper bound. Neighbours are counted within 1.32 times the cation's usual distance to its three nearest anions, and their means are over the cations. The mean bond length averages each kind of bond's median. The formation energy is from the elements' crystals and molecules, whose runs had their own cutoff and k-meshes, with no correction. The electrons' responses are plain r²SCAN's. The spectrum is of independent electrons on a finer mesh, with the empty bands raised by HSE06's shift. Tauc's line is fitted where α is 30,000 to 200,000 per cm, and no gap is given where it ends well below the cells' lowest transitions. The index is at 633 nm, from ε∞ in a finite field, with that spectrum's dispersion.", "check_against_measurements": {"summary": "Against measurements on dense films and bulk glasses of oxides and oxynitrides, this method's mean error, and its root-mean-square error in a change, were: density 1% low and 5% (45 cases); Young's modulus 18% low and 21% (29 cases); index 1% high and 3% (34 cases); dielectric constant κ 3% low and 37% (76 cases); Tauc gap 13% low and 23% (31 cases, and 1 with no value). Over amorphous materials of all sorts, they were 1% high and 2% for 50 bond lengths, and 1% high and 13% for 53 coordination numbers. No formation energy or thermal conductivity was compared.", "properties": {"density": {"bar": "met", "least_change_taken_as_resolved": "12%"}, "Young's modulus": {"bar": "missed, with an error in a change of 21% (23% among films), against a bar of 11% and 64% for predicting no change", "least_change_taken_as_resolved": "26%"}, "refractive index": {"bar": "missed, with an error in a change of 4.1% among films, against a bar of 3.5% and 19% for predicting no change", "least_change_taken_as_resolved": "7%"}, "dielectric constant κ": {"bar": "missed, with an error in a change of 37% (45% among films), against a bar of 15% and 90% for predicting no change", "least_change_taken_as_resolved": "57%"}, "Tauc gap": {"bar": "missed, with an error in a change of 23%, against a bar of 9% and 39% for predicting no change", "least_change_taken_as_resolved": "26%"}, "mean bond length": {"bar": "missed, with an error in a change of 2.7% among films, against a bar of 2% and 22% for predicting no change", "least_change_taken_as_resolved": "4%"}, "mean coordination number": {"bar": "missed, with an error in a change of 13% (15% among films), against a bar of 10% and 69% for predicting no change", "least_change_taken_as_resolved": "17%"}}}, "atoms_in_the_cell": {"Al": 10, "O": 70, "Ta": 22}, "density_g_per_cm3": 6.448, "youngs_modulus_gpa": 87.442, "mean_coordination": 5.188, "mean_bond_length_angstrom": 1.919, "formation_energy_ev_per_atom": -3.063, "static_dielectric_constant": 14.466, "refractive_index": 1.96, "tauc_gap_ev": 4.966, "bulk_modulus_gpa": 77.747, "shear_modulus_gpa": 33.31, "electronic_dielectric_constant": 3.707, "hse06_gap_between_levels_at_gamma_ev": 5.094, "failures": [], "structure_from_the_learned_potential": {"cubic_cell_side_angstrom": 11.177, "positions_angstrom": {"Al": [[3.668, 1.437, 9.077], [0.671, 6.268, 0.963], [4.016, 10.692, 3.03], [5.469, 0.919, 7.038], [1.855, 7.955, 6.426], [10.867, 10.875, 6.598], [9.456, 6.791, 10.042], [1.313, 3.414, 9.165], [9.331, 4.438, 2.065], [11.035, 5.192, 3.839]], "O": [[1.342, 10.792, 6.138], [10.078, 9.303, 6.694], [7.285, 7.894, 7.383], [11.025, 5.171, 5.663], [4.32, 4.204, 0.887], [6.014, 9.419, 0.121], [10.938, 5.163, 1.974], [5.475, 0.439, 3.316], [4.053, 8.961, 3.347], [0.347, 10.19, 10.033], [2.754, 4.342, 9.501], [2.119, 5.244, 0.966], [6.725, 7.974, 2.621], [2.531, 7.12, 10.313], [9.643, 6.087, 8.379], [7.09, 3.477, 10.456], [4.164, 3.074, 3.389], [5.964, 5.33, 7.287], [4.344, 1.906, 10.737], [2.068, 2.614, 6.465], [0.482, 0.933, 0.697], [2.165, 6.246, 6.605], [9.429, 5.144, 10.814], [2.797, 0.512, 3.851], [9.503, 0.544, 5.831], [8.106, 7.637, 4.934], [1.889, 1.694, 9.322], [4.741, 11.131, 9.396], [10.173, 1.102, 2.828], [10.396, 6.866, 3.748], [3.702, 4.393, 5.946], [6.383, 3.084, 2.201], [0.6, 4.207, 7.758], [9.035, 2.993, 1.159], [4.75, 1.69, 5.57], [8.267, 10.884, 8.175], [7.082, 1.75, 7.137], [5.613, 6.83, 4.795], [0.623, 1.634, 4.545], [3.75, 5.891, 3.114], [3.416, 8.692, 6.672], [5.296, 8.322, 9.035], [11.157, 7.138, 10.736], [6.275, 3.694, 5.105], [4.823, 7.106, 1.028], [9.658, 2.862, 6.274], [6.483, 1.06, 0.611], [3.513, 0.395, 7.361], [5.731, 10.37, 7.034], [4.794, 2.438, 8.064], [3.771, 10.854, 1.292], [0.911, 8.132, 7.939], [8.349, 5.301, 6.081], [9.339, 1.364, 9.891], [0.93, 10.283, 2.788], [7.718, 7.107, 10.642], [1.82, 2.659, 2.195], [9.638, 8.934, 2.623], [1.601, 4.62, 4.077], [10.793, 0.777, 7.999], [9.82, 3.81, 3.719], [11.126, 3.068, 10.193], [9.429, 8.513, 9.384], [1.145, 8.325, 4.888], [1.211, 7.615, 1.962], [5.183, 5.87, 10.012], [7.805, 1.781, 4.127], [8.946, 3.432, 8.447], [2.782, 9.496, 9.302], [8.285, 5.789, 2.378]], "Ta": [[4.923, 7.378, 3.016], [1.234, 8.508, 9.668], [2.971, 4.171, 2.552], [0.896, 1.014, 2.686], [2.516, 0.99, 5.716], [8.505, 7.495, 3.141], [8.677, 9.125, 7.862], [9.805, 4.728, 7.15], [8.886, 1.558, 7.666], [5.154, 11.064, 0.087], [4.315, 9.572, 8.01], [9.127, 3.348, 10.53], [9.633, 1.968, 4.429], [6.939, 6.569, 6.105], [5.928, 2.176, 3.838], [0.088, 0.906, 10.073], [5.233, 3.734, 6.632], [5.958, 7.547, 10.666], [1.73, 4.567, 6.091], [5.78, 2.898, 0.426], [0.301, 8.533, 3.25], [3.468, 5.543, 10.713]]}}, "structure_relaxed_by_dft": {"cubic_cell_side_angstrom": 11.141, "positions_angstrom": {"Al": [[3.658, 1.42, 9.052], [0.665, 6.232, 0.954], [3.992, 10.667, 3.012], [5.445, 0.911, 7.013], [1.86, 7.916, 6.411], [10.835, 10.816, 6.588], [9.425, 6.791, 10.015], [1.323, 3.4, 9.13], [9.288, 4.41, 2.065], [10.995, 5.175, 3.834]], "O": [[1.344, 10.739, 6.121], [10.024, 9.258, 6.653], [7.248, 7.843, 7.371], [11.007, 5.178, 5.648], [4.307, 4.19, 0.895], [5.985, 9.39, 0.147], [10.897, 5.142, 1.977], [5.464, 0.432, 3.278], [4.01, 8.948, 3.352], [0.34, 10.162, 10.006], [2.771, 4.313, 9.454], [2.108, 5.213, 0.94], [6.672, 7.95, 2.574], [2.531, 7.096, 10.245], [9.608, 6.084, 8.361], [7.072, 3.492, 10.402], [4.162, 3.062, 3.364], [5.937, 5.321, 7.266], [4.326, 1.897, 10.717], [2.072, 2.615, 6.506], [0.485, 0.927, 0.703], [2.199, 6.22, 6.635], [9.398, 5.149, 10.804], [2.785, 0.53, 3.831], [9.468, 0.539, 5.84], [8.054, 7.643, 4.899], [1.88, 1.675, 9.306], [4.742, 11.087, 9.37], [10.148, 1.079, 2.829], [10.346, 6.844, 3.741], [3.704, 4.364, 5.894], [6.397, 3.106, 2.194], [0.588, 4.214, 7.748], [9.008, 2.963, 1.157], [4.725, 1.677, 5.542], [8.225, 10.859, 8.163], [7.047, 1.767, 7.114], [5.573, 6.808, 4.762], [0.642, 1.643, 4.562], [3.7, 5.877, 3.106], [3.422, 8.65, 6.638], [5.287, 8.283, 9.021], [11.122, 7.115, 10.701], [6.273, 3.685, 5.079], [4.753, 7.06, 1.007], [9.647, 2.859, 6.267], [6.475, 1.074, 0.618], [3.501, 0.388, 7.35], [5.733, 10.331, 7.004], [4.775, 2.427, 8.048], [3.715, 10.828, 1.284], [0.89, 8.119, 7.894], [8.334, 5.288, 6.039], [9.295, 1.372, 9.853], [0.95, 10.233, 2.777], [7.724, 7.113, 10.654], [1.805, 2.652, 2.181], [9.618, 8.904, 2.587], [1.595, 4.605, 4.064], [10.767, 0.769, 7.979], [9.786, 3.793, 3.721], [11.09, 3.066, 10.152], [9.413, 8.505, 9.35], [1.159, 8.268, 4.873], [1.227, 7.57, 1.946], [5.211, 5.826, 9.976], [7.789, 1.762, 4.131], [8.906, 3.435, 8.421], [2.77, 9.48, 9.26], [8.236, 5.756, 2.382]], "Ta": [[4.875, 7.362, 3.009], [1.222, 8.481, 9.631], [2.953, 4.161, 2.532], [0.905, 0.998, 2.664], [2.491, 1.003, 5.695], [8.46, 7.481, 3.104], [8.626, 9.096, 7.832], [9.783, 4.725, 7.13], [8.856, 1.555, 7.652], [5.13, 11.043, 0.105], [4.31, 9.534, 7.983], [9.094, 3.356, 10.493], [9.62, 1.956, 4.432], [6.912, 6.542, 6.069], [5.919, 2.173, 3.816], [0.087, 0.907, 10.035], [5.23, 3.713, 6.617], [5.949, 7.52, 10.654], [1.74, 4.558, 6.079], [5.777, 2.903, 0.425], [0.309, 8.485, 3.234], [3.482, 5.53, 10.669]]}}, "run_times": ["melt and quench on the learned potential PET-MAD-S 1.6 (with VASP's single points, to correct its pressure), 6 runs (102 atoms): 3,590 to 8,979 s each on 4 vCPUs (AMD EPYC, Intel Xeon).", "r²SCAN+rVV10 relaxation in VASP, 6 runs (102 atoms): 355 to 2,613 s each on 16 vCPUs (AMD EPYC).", "r²SCAN response to a field in VASP, 4 runs (102 atoms): 1,293 to 3,980 s each on 16 vCPUs (AMD EPYC, Intel Xeon).", "r²SCAN response to a field in VASP (again, by damped steps, as the Born charges had missed their sum rule) (102 atoms): 3,971 s on 16 vCPUs (AMD EPYC).", "r²SCAN+rVV10 force constants in VASP, 4 runs (102 atoms): 529 to 843 s each on 16 vCPUs (AMD EPYC, Intel Xeon).", "r²SCAN+rVV10 elastic constants in VASP, 6 runs (102 atoms): 702 to 1,432 s each on 16 vCPUs (AMD EPYC, Intel Xeon).", "HSE06 levels in VASP, 4 runs (102 atoms): 190 to 333 s each on 16 vCPUs (AMD EPYC, Intel Xeon).", "r²SCAN optical spectrum in VASP, 4 runs (102 atoms): 507 to 961 s each on 16 vCPUs (AMD EPYC)."]}